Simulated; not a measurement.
{"material": "amorphous SiO₂/largely crystalline HfO₂ with an oxide layer of 50% Nb and 50% P", "family": "dipole layers between amorphous silica and largely crystalline hafnia", "design": {"dopant": "P", "codopant": "Nb", "share": 50}, "added_cations_1e14_per_cm2": {"Nb": 3.63, "P": 3.63}, "method": "Learned potentials made this structure. NEP89 quenched the two films, and PET-MAD relaxed them, and then, with every mass set to 25 u, melted the middle of the stack at 5000 K, held it at 3200 K for 4.5 ps, cooled it to 1400 K in 9 ps and then to 100 K, and relaxed it. r²SCAN at 500 eV (PAW, Γ point, dipole correction) then relaxed it for up to 12 steps, towards 0.12 eV/Å. Atoms tagged 0 stayed where the potentials put them, and those tagged 2 moved as one body. The undoped stacks' and crystalline oxides' values were calculated beforehand in the DFT code, with the same PAW files. A threshold shift is the vacuum step of a blank, which is the same stack with a layer of HfO₂, less this stack's. In trials with P alone, no chain of bonds joined the silica to the hafnia in 3 of 16 cells. The shift of such a cell is that of two separate faces with the oxide between them, and not of a bonded gate stack.", "check_against_measurements": "This method missed its check: for six elements, differences between mean shifts were 0.32 V off, where 0.25 was allowed and predicting no change gives 0.44. That supports a large change's direction, and not its size. The other quantities are unchecked. No measured shift was compared for Nb. No measured shift was compared for P.", "limits": "There is no silicon channel, gate metal or fixed charge, and the layer was put at the interface by hand. The potentials have no explicit long-range electrostatics. PET-MAD's energies favour large dipoles more than r²SCAN's do, so it probably exaggerates differences between layers. The slab's free faces can set its gap. The melt's height is fixed by an assumed volume for each oxide, which the added thickness mostly repeats.", "note": "This is one small glass. Its step scatters from glass to glass by 0.6 to 1.2 V, depending on the layer, so only the mean of many is a prediction. A state's shares are as the DFT code divides it among the atoms, and another division would give other shares.", "zero_of_the_shifts": "The blank only adds HfO₂ to HfO₂, which should shift nothing, yet its vacuum step lies 0.26 ± 0.05 V from that of the stack with no layer, for an unknown cause. So the zero of these shifts is unsure by about that much, and those from the blank were mostly more negative than the measured ones.", "threshold_shift_of_all_cells_V": {"mean": -0.368, "standard_error": 0.099, "cells": 125, "mean_from_the_stack_with_no_layer": -0.098}, "r2SCAN": {"vacuum_step_hafnia_less_silica_eV": -1.277, "slab_gap_eV": 3.001, "highest_filled_state_shares": {"O": 0.94, "Si": 0.0, "Hf": 0.06, "P": 0.0, "Nb": 0.0}, "lowest_empty_state_shares": {"O": 0.3, "Si": 0.0, "Hf": 0.0, "P": 0.02, "Nb": 0.68}, "threshold_shift_V": -0.089, "largest_force_left_eV_per_angstrom": 0.074, "dopants": {"Nb": {"effective_coordination_number": 4.74, "oxygen_bond_angstrom": 1.928, "share_of_its_oxygens_on_Si": 0.26, "share_of_its_oxygens_on_Hf": 0.11}, "P": {"effective_coordination_number": 3.92, "oxygen_bond_angstrom": 1.539, "share_of_its_oxygens_on_Si": 0.12, "share_of_its_oxygens_on_Hf": 0.25}}, "Si_O_Si_bridges": 44, "oxygens_on_one_Si": 8, "O_O_bonds": 0}, "structure_from_the_learned_potentials": {"cell_angstrom": [10.5, 10.5, 30.0], "elements": "O O O O O Si Si O Si Si Si Si O O O O O O Si O O O Si O Si Si O Si Si O O O O O O Si O O O O Si O O O O Si Si Si O O O Si Si Si O O O O O O O Si O O O Si O O Si Si O O Hf O O O Hf Hf O O O O Hf O O Hf O O Hf O Hf O O O Hf O O O O O Hf Hf O O O O O O O Hf O O O O O O O Hf Hf Hf Hf O O O O O Hf O O Hf Hf O O Hf Hf O O Hf Hf O Hf Hf O O O P O P O O O O O Nb Nb O O O P P O O O O O O O Nb O O Nb O", "tags": "0001110111010010110000111011001110100011000101001010110000100111100011111221121121211121112222111222211222222112111211222111222222121121121112211111111111111111111111111111", "positions_angstrom": [[0.65, 7.372, 8.617], [7.923, 1.244, 8.846], [8.606, 9.774, 5.833], [0.298, 3.934, 12.17], [2.88, 0.47, 10.902], [7.75, 6.794, 10.026], [7.054, 9.508, 6.275], [6.572, 7.478, 10.945], [8.014, 2.84, 9.196], [7.343, 4.946, 12.265], [3.577, 5.791, 7.208], [4.664, 9.352, 13.576], [9.646, 9.429, 8.14], [1.666, 3.479, 5.281], [9.061, 7.738, 10.127], [0.365, 2.667, 7.379], [0.646, 6.145, 13.603], [7.78, 8.996, 12.675], [6.63, 6.561, 7.011], [2.725, 1.775, 6.902], [2.504, 6.864, 6.608], [7.392, 6.573, 8.455], [0.227, 3.03, 10.813], [0.504, 1.467, 11.133], [5.345, 3.359, 10.946], [6.426, 0.661, 8.583], [5.402, 0.334, 9.775], [10.5, 6.882, 14.937], [10.016, 9.482, 6.572], [9.395, 3.806, 5.508], [9.269, 3.108, 10.153], [8.035, 5.379, 10.834], [10.114, 0.219, 14.05], [0.58, 0.2, 6.389], [5.006, 1.958, 11.668], [1.262, 1.297, 7.392], [8.175, 3.65, 7.821], [7.003, 2.709, 5.582], [6.577, 3.177, 9.898], [2.206, 5.539, 11.372], [0.353, 3.848, 6.232], [1.536, 0.612, 8.821], [5.041, 6.431, 7.299], [1.387, 3.626, 9.834], [3.737, 4.37, 6.462], [6.789, 7.707, 12.557], [5.783, 1.675, 5.891], [3.136, 2.977, 5.897], [1.142, 2.523, 14.687], [4.432, 2.27, 5.164], [4.703, 9.778, 12.035], [7.929, 3.869, 6.234], [2.621, 4.67, 10.02], [1.371, 0.328, 10.38], [6.676, 9.743, 7.848], [6.801, 7.912, 6.106], [5.627, 1.62, 7.525], [6.175, 0.134, 5.449], [7.406, 6.301, 13.151], [0.434, 5.36, 6.849], [0.163, 8.031, 6.156], [10.248, 8.51, 9.35], [0.601, 9.386, 10.442], [5.809, 4.495, 11.999], [1.188, 7.714, 15.687], [0.928, 6.899, 7.062], [2.892, 5.455, 8.639], [7.207, 5.324, 6.124], [4.479, 0.54, 11.08], [1.38, 5.027, 12.696], [3.992, 3.859, 10.253], [3.395, 3.084, 15.779], [10.423, 2.557, 19.337], [1.6, 0.115, 22.823], [10.344, 8.22, 24.833], [6.619, 6.644, 21.02], [7.057, 7.977, 19.601], [3.347, 1.531, 23.307], [8.578, 3.675, 18.427], [10.373, 1.01, 21.091], [6.848, 0.162, 24.778], [4.783, 3.629, 18.075], [10.345, 6.78, 23.31], [3.342, 9.276, 20.889], [1.697, 3.719, 18.97], [8.395, 5.201, 17.269], [5.096, 7.894, 23.02], [7.344, 9.507, 18.047], [1.71, 0.004, 20.728], [5.058, 1.276, 19.186], [5.096, 9.368, 24.408], [8.607, 5.366, 22.824], [3.346, 0.162, 24.78], [8.593, 7.892, 23.022], [3.305, 2.546, 19.358], [3.354, 1.296, 21.13], [6.281, 2.86, 14.775], [6.842, 8.22, 24.836], [5.096, 2.646, 23.016], [6.848, 5.411, 24.779], [5.097, 4.117, 24.407], [1.592, 5.022, 20.646], [6.842, 9.369, 21.026], [10.349, 5.411, 24.783], [3.347, 5.412, 24.781], [3.347, 8.222, 24.834], [8.608, 0.114, 22.824], [1.599, 5.364, 22.824], [10.349, 0.16, 24.781], [10.397, 7.419, 19.47], [0.002, 3.828, 20.803], [8.597, 2.643, 23.021], [3.367, 6.534, 21.122], [1.626, 6.396, 19.085], [8.61, 6.696, 18.551], [1.596, 7.893, 23.023], [1.078, 0.041, 16.277], [3.217, 7.795, 19.455], [3.345, 6.782, 23.309], [6.844, 6.782, 23.31], [1.597, 9.367, 24.409], [3.466, 3.961, 20.762], [8.788, 2.77, 15.235], [1.267, 8.902, 19.573], [5.101, 0.119, 22.823], [10.348, 2.97, 24.831], [8.597, 9.366, 24.409], [6.845, 2.972, 24.833], [1.599, 2.643, 23.02], [1.599, 4.116, 24.408], [8.501, 0.092, 20.771], [3.349, 2.971, 24.833], [8.61, 1.344, 19.211], [5.13, 5.236, 20.786], [6.846, 1.533, 23.308], [0.052, 6.573, 21.159], [3.273, 9.068, 14.346], [8.6, 4.116, 24.408], [5.077, 10.351, 20.672], [6.828, 1.347, 21.065], [6.829, 2.39, 19.178], [10.348, 1.53, 23.307], [5.098, 5.367, 22.822], [6.415, 3.871, 20.296], [5.302, 0.16, 14.323], [7.666, 2.571, 14.185], [3.097, 8.488, 17.517], [4.891, 5.125, 17.537], [6.425, 5.259, 17.158], [2.519, 4.246, 13.633], [1.671, 1.255, 19.184], [4.745, 6.026, 18.862], [3.701, 0.405, 16.392], [10.386, 1.474, 15.754], [8.606, 9.744, 14.202], [9.02, 8.816, 20.012], [7.092, 9.37, 15.551], [9.444, 8.068, 14.546], [7.373, 10.285, 16.761], [2.603, 2.94, 14.475], [5.514, 7.978, 13.514], [0.059, 2.384, 17.256], [3.984, 5.594, 16.495], [6.469, 1.043, 16.813], [8.831, 0.221, 16.336], [9.751, 5.829, 15.917], [3.427, 1.828, 13.814], [4.748, 1.516, 15.459], [7.736, 1.157, 13.638], [5.148, 8.639, 19.36], [2.365, 9.187, 16.034], [7.993, 3.659, 13.062]]}, "structure_after_r2SCAN": {"cell_angstrom": [10.5, 10.5, 30.0], "elements": "O O O O O Si Si O Si Si Si Si O O O O O O Si O O O Si O Si Si O Si Si O O O O O O Si O O O O Si O O O O Si Si Si O O O Si Si Si O O O O O O O Si O O O Si O O Si Si O O Hf O O O Hf Hf O O O O Hf O O Hf O O Hf O Hf O O O Hf O O O O O Hf Hf O O O O O O O Hf O O O O O O O Hf Hf Hf Hf O O O O O Hf O O Hf Hf O O Hf Hf O O Hf Hf O Hf Hf O O O P O P O O O O O Nb Nb O O O P P O O O O O O O Nb O O Nb O", "tags": "0001110111010010110000111011001110100011000101001010110000100111100011111221121121211121112222111222211222222112111211222111222222121121121112211111111111111111111111111111", "positions_angstrom": [[0.65, 7.372, 8.617], [7.923, 1.244, 8.846], [8.606, 9.774, 5.833], [0.483, 3.916, 12.197], [2.932, 0.402, 10.89], [7.807, 6.782, 10.008], [7.054, 9.508, 6.275], [6.693, 7.467, 10.992], [8.098, 2.83, 9.201], [7.519, 4.909, 12.223], [3.577, 5.791, 7.208], [4.932, 9.354, 13.572], [9.646, 9.429, 8.14], [1.666, 3.479, 5.281], [9.101, 7.735, 10.116], [0.365, 2.667, 7.379], [0.998, 6.085, 13.7], [8.123, 8.93, 12.666], [6.63, 6.561, 7.011], [2.725, 1.775, 6.902], [2.504, 6.864, 6.608], [7.392, 6.573, 8.455], [0.346, 3.016, 10.831], [0.582, 1.451, 11.167], [5.456, 3.367, 10.971], [6.426, 0.661, 8.583], [5.418, 0.319, 9.77], [10.9, 6.937, 14.976], [10.016, 9.482, 6.572], [9.395, 3.806, 5.508], [9.408, 3.092, 10.104], [8.124, 5.35, 10.759], [10.506, 0.285, 14.048], [0.58, 0.2, 6.389], [5.031, 1.964, 11.634], [1.262, 1.297, 7.392], [8.175, 3.65, 7.821], [7.003, 2.709, 5.582], [6.691, 3.166, 9.944], [2.34, 5.543, 11.353], [0.353, 3.848, 6.232], [1.536, 0.612, 8.821], [5.041, 6.431, 7.299], [1.547, 3.558, 9.868], [3.737, 4.37, 6.462], [7.07, 7.691, 12.575], [5.783, 1.675, 5.891], [3.136, 2.977, 5.897], [1.604, 2.643, 14.925], [4.432, 2.27, 5.164], [4.805, 9.772, 12.038], [7.929, 3.869, 6.234], [2.738, 4.657, 10.022], [1.417, 0.309, 10.382], [6.676, 9.743, 7.848], [6.801, 7.912, 6.106], [5.627, 1.62, 7.525], [6.175, 0.134, 5.449], [7.655, 6.251, 13.123], [0.434, 5.36, 6.849], [0.163, 8.031, 6.156], [10.269, 8.519, 9.345], [0.634, 9.378, 10.435], [5.972, 4.442, 12.068], [1.569, 7.755, 15.763], [0.928, 6.899, 7.062], [2.892, 5.455, 8.639], [7.207, 5.324, 6.124], [4.523, 0.523, 11.088], [1.615, 4.978, 12.704], [4.166, 3.948, 10.225], [3.999, 3.233, 15.628], [10.909, 2.893, 19.395], [2.059, 0.567, 22.958], [10.803, 8.673, 24.968], [7.042, 7.094, 21.163], [7.494, 8.405, 19.733], [3.806, 1.984, 23.441], [8.891, 4.065, 18.473], [10.846, 1.453, 21.193], [7.308, 0.614, 24.912], [5.257, 4.084, 18.278], [10.804, 7.232, 23.444], [3.81, 9.735, 21.034], [2.138, 4.104, 19.037], [8.736, 5.655, 17.423], [5.555, 8.347, 23.154], [7.779, 9.579, 17.983], [2.182, 0.441, 20.867], [5.556, 1.726, 19.294], [5.556, 9.82, 24.543], [9.067, 5.819, 22.958], [3.806, 0.615, 24.914], [9.052, 8.345, 23.156], [3.771, 2.994, 19.481], [3.821, 1.753, 21.252], [6.706, 2.814, 14.685], [7.302, 8.673, 24.97], [5.555, 3.098, 23.151], [7.307, 5.863, 24.913], [5.556, 4.57, 24.541], [1.992, 5.425, 20.763], [7.299, 9.828, 21.12], [10.808, 5.864, 24.918], [3.806, 5.865, 24.916], [3.806, 8.675, 24.968], [9.067, 0.567, 22.958], [2.058, 5.817, 22.959], [10.808, 0.613, 24.916], [10.834, 7.848, 19.62], [0.399, 4.239, 20.816], [9.056, 3.096, 23.156], [3.816, 6.992, 21.264], [2.043, 6.796, 19.238], [9.06, 7.083, 18.73], [2.055, 8.345, 23.157], [1.37, 0.074, 16.347], [3.659, 8.234, 19.61], [3.804, 7.235, 23.443], [7.303, 7.234, 23.444], [2.056, 9.82, 24.543], [3.883, 4.417, 20.874], [9.236, 2.724, 15.008], [1.724, 9.312, 19.767], [5.56, 0.571, 22.958], [10.808, 3.423, 24.965], [9.056, 9.819, 24.543], [7.304, 3.424, 24.967], [2.059, 3.096, 23.154], [2.058, 4.569, 24.543], [8.968, 0.527, 20.912], [3.808, 3.423, 24.967], [9.028, 1.747, 19.343], [5.554, 5.699, 20.927], [7.305, 1.986, 23.442], [0.488, 7.006, 21.306], [3.583, 9.083, 14.406], [9.059, 4.569, 24.542], [5.534, 10.803, 20.8], [7.296, 1.797, 21.235], [7.293, 2.881, 19.411], [10.807, 1.982, 23.441], [5.557, 5.82, 22.957], [6.878, 4.339, 20.546], [5.661, 0.136, 14.266], [8.054, 2.523, 14.033], [3.455, 8.698, 17.623], [5.276, 5.56, 17.678], [6.779, 5.76, 17.233], [2.845, 4.173, 13.501], [2.168, 1.647, 19.284], [5.169, 6.491, 18.99], [4.016, 0.488, 16.337], [10.738, 1.56, 15.785], [9.01, 9.766, 14.142], [9.462, 9.264, 20.114], [7.514, 9.305, 15.489], [9.893, 8.116, 14.473], [7.733, 10.284, 16.661], [3.028, 2.966, 14.465], [5.806, 8.002, 13.522], [0.302, 2.451, 17.326], [4.284, 5.902, 16.67], [6.754, 0.965, 16.667], [9.158, 0.289, 16.238], [10.077, 5.982, 15.996], [3.692, 1.755, 13.83], [5.159, 1.505, 15.41], [8.098, 1.108, 13.479], [5.581, 9.105, 19.489], [2.702, 9.271, 16.095], [8.275, 3.608, 12.894]]}, "run_times": ["melt and quench of 2 cells with the learned potential PET-MAD, 64 runs (172 atoms): 2,159 to 6,848 s each on 4 vCPUs (AMD EPYC, Intel Xeon).", "r²SCAN relaxation, 127 runs (172 atoms): 137 to 785 s each on 16 vCPUs (AMD EPYC, Intel Xeon).", "HSE06 single point, 4 runs (172 atoms): 536 to 922 s each on 16 vCPUs (AMD EPYC, Intel Xeon)."]}